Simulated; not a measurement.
{"formula": "BiAlS", "space_group": "C2/m", "property": "orbital make-up of the electronic states", "method": {"name": "r²SCAN+rVV10, with Löwdin's projections of the states", "program": "our DFT code", "known_error": "In our tests on 61 crystals, our DFT code and VASP agreed within 0.05 eV on a centre and 1 point on a share nine times in ten, but another choice of orbitals often changes a share by 10 to 60% of itself, and typically moves a centre by 0.1 eV, or by 0.3 for an early metal's d and 0.7 for a metal's p."}, "notes": ["Our DFT code projects the states on free atoms' orbitals, made orthogonal by Löwdin's method, and our own script averages over energy, so counts and shares are approximate.", "A shell's centre is the mean energy of the middle 80% of its filled states, over all its element's atoms, and its marks are the means around their 10% and 90% points. Its count includes its share of the bonds, so a formally empty shell has one too.", "Energies are from the Fermi level, and states are counted down to −17 eV. A shell may have gaps between its marks, so its centre is a mean and needn't be a level. Weight in a distant band can pull a mark far out, and the centre too.", "Densities of states are of both spins, and are converged to about 5%, except beside narrow peaks and in dips. Those at the Fermi level are averaged over about 0.1 eV, so beside a steep edge they take in its tail.", "The rest of the states lies in shells that aren't named, such as most elements' outer s, or in no orbital, as between the atoms.", "These states are calculated without spin–orbit coupling, which would split Bi 6p."], "structure": {"cell": {"a": 16.747, "b": 3.425, "c": 6.035, "beta": 102.91}, "sites": [["Bi", "4i", 0.053, 0, 0.2397], ["Al", "4i", 0.1754, 0, 0.0127], ["S", "4i", 0.3112, 0, 0.2281]], "relaxed_in": "r²SCAN+rVV10", "starting_structure": "a calculated one from the Alexandria database"}, "values": {"filled_shells": {"Bi 6s": {"electrons_per_atom": 1.8, "centre_eV": -10.4, "lower_mark_eV": -11.9, "upper_mark_eV": -6.0}, "Bi 6p": {"electrons_per_atom": 3.2, "centre_eV": -2.01, "lower_mark_eV": -5.1, "upper_mark_eV": -0.8}, "Al 3p": {"electrons_per_atom": 1.7, "centre_eV": null, "lower_mark_eV": null, "upper_mark_eV": -1.6}, "S 3p": {"electrons_per_atom": 4.7, "centre_eV": -4.18, "lower_mark_eV": -6.4, "upper_mark_eV": -2.2}}, "states_at_the_fermi_level_per_eV_per_atom": 0.074, "mean_states_per_eV_per_atom_in_ranges_from_the_fermi_level": {"−1.5 to 0 eV": 0.33, "−0.3 to 0 eV": 0.083, "0 to 0.3 eV": 0.076, "0 to 1.5 eV": 0.077}, "shares_at_the_fermi_level_percent": {"Bi 6p": 82, "Bi 6s": 6, "Al 3p": 5, "S 3p": 4, "the rest": 3}, "states_at_the_fermi_level_per_eV_per_atom_of_its_element": {"Bi 6s": 0.013, "Bi 6p": 0.18, "Al 3p": 0.011, "S 3p": 0.009}}, "ground_state": {"method": "r²SCAN+rVV10", "program": "our DFT code", "energy_above_hull_meV_per_atom": 70, "magnetic_order": "none"}, "notes_on_the_results": {"notes": ["Part of Al 3p lies far down, among the s bands, which pull its lower mark down to −14.3 eV, and can pull its centre too, which comes out at −6.59 eV, so neither is given as a value.", "Within 1.5 eV of the Fermi level the density of states, per eV and atom and averaged over about 0.1 eV, is highest (0.67) at the lower end of that range. Within 1.5 eV of the Fermi level it is lowest (0.069) at +0.90 eV.", "The remaining notes are on the crystal's structure and ground state.", "The crystal's relaxation began in space group P-1 with 6 atoms in the primitive cell, and ended within 0.03 Å of the higher symmetry of space group C2/m."]}, "run_times": {"this_property": ["Our DFT code, r²SCAN+rVV10 single point with density of states (6 atoms, 330 k-points, 1,760-point k-mesh for the density of states): 33 s on 16 vCPUs (AMD EPYC)."]}}